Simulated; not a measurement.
{"formula": "CsAu2AsS4", "space_group": "I222", "property": "Bader charges", "method": {"name": "r²SCAN+rVV10, with Bader's analysis of the density", "program": "our DFT code", "known_error": "In our tests on over 100 crystals, our DFT code's and VASP's mean charges of an element differed by 0.01 e in the median, and by about 0.3 e at most, in perchlorates, where our DFT code's match a calculation with all the electrons."}, "notes": ["A Bader charge is not an oxidation state: in a salt it's usually smaller, and in an alloy it also counts how the atoms share the space.", "Our own script averages the atoms' charges, and gives any maximum of the density on a bond between two like atoms of a non-metal or metalloid to those atoms.", "The values leave out spin–orbit coupling.", "The remaining notes are on the crystal's structure and ground state.", "The gap in r²SCAN+rVV10 is typically 20 to 30% too narrow, by our tests."], "values": {"mean_charges_e": {"Cs": 0.84, "Au": 0.12, "As": 1.13, "S": -0.55}, "mean_basin_volumes_Å3": {"Cs": 36.9, "Au": 28.1, "As": 14.5, "S": 28.2}}, "structure": {"cell": {"a": 6.18, "b": 8.133, "c": 8.877}, "sites": [["Cs", "2a", 0, 0, 0], ["Au", "4j", 0, 0.5, 0.1672], ["As", "2c", 0, 0, 0.5], ["S", "8k", 0.1937, 0.1614, 0.3525]], "relaxed_in": "r²SCAN+rVV10", "starting_structure": "a calculated one from the Alexandria database"}, "ground_state": {"method": "r²SCAN+rVV10", "program": "our DFT code", "energy_above_hull_meV_per_atom": 40, "magnetic_order": "none"}, "run_times": {"this_property": ["Our DFT code, r²SCAN+rVV10 single point with Bader charges (8 atoms, 192 k-points): 35 s on 4 vCPUs (Intel Xeon)."]}}